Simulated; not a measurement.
{"formula": "LiTlMoF6", "space_group": "C2", "property": "effective masses", "method": {"name": "r²SCAN+U without spin–orbit coupling or phonons, as the bare bands' conductivity masses, averaged over each edge's carriers at 300 K", "program": "The DFT code and BoltzTraP2 26.3.1"}, "notes": ["A carrier's mass is the harmonic mean over directions.", "The distance to the next band is the least at one k-point, among the states within 0.1 eV of the edge.", "A density-of-states mass is that of one band with both spins which would hold as many carriers.", "Spin–orbit coupling on its heavy atoms can change the masses markedly.", "The moments are held in their order, which a real crystal may have lost at 300 K. Another order, even of nearly the same energy, can halve or double a heavy mass.", "Values are capped at 50 mₑ. A heavier mass is only rough, and the interpolation's noise can make it far too light.", "These masses can depend strongly on the U, and with the same U two codes differed by a quarter in one of our tests. Real carriers in such a crystal may hop as small polarons, which are left out.", "Coordinates of k are in the reciprocal axes of the conventional cell.", "The remaining notes are on the crystal's structure and ground state.", "The gap in r²SCAN+U may be too narrow, but a U on Mo or W can also open a gap in a crystal that is really a metal.", "r²SCAN+U can choose the wrong magnetic order, or give one to a crystal that really has none."], "caution": "Some of these results are doubtful; see the notes after them.", "values": {"electron_mass_mₑ": 13, "electron_masses_by_direction_mₑ": {"at 4° from [101]": 4.8, "at 10° from [10−1]": "over 50", "along b": "over 50"}, "electron_density_of_states_mass_mₑ": 10, "effective_density_of_conduction_states_at_300_K_per_cm3": 8.1e+20, "conduction_bottom_at": "zone-boundary point k = (0, 1, 0.5)", "distance_to_the_next_conduction_band_of_its_spin_eV": 2.32, "distance_to_the_conduction_bottom_of_the_other_spin_eV": 1.1, "hole_mass_mₑ": 6.5, "hole_masses_by_direction_mₑ": {"at 11° from [10−1]": 2.8, "along b": 16, "at 17° from [101]": 23}, "hole_density_of_states_mass_mₑ": 8.7, "effective_density_of_valence_states_at_300_K_per_cm3": 6.4e+20, "valence_top_at": "near k = (0.48, 0.03, 0.11)", "distance_to_the_next_valence_band_of_its_spin_eV": 0.07, "distance_to_the_valence_top_of_the_other_spin_eV": 1.29}, "structure": {"cell": {"a": 5.446, "b": 9.051, "c": 6.053, "beta": 91.26}, "sites": [["Li", "2a", 0, 0, 0], ["Tl", "2b", 0, 0.3135, 0.5], ["Mo", "2a", 0, 0.6568, 0], ["F", "4c", 0.1308, 0.8234, 0.174], ["F", "4c", 0.1846, 0.5214, 0.1873], ["F", "4c", 0.1942, 0.143, 0.1788]], "relaxed_in": "r²SCAN+U (U = 2.7 eV on Mo)", "starting_structure": "a calculated one from the Alexandria database"}, "ground_state": {"method": "r²SCAN+U", "program": "dft", "energy_above_hull_meV_per_atom": 24, "magnetic_order": "ferromagnetic", "kind_of_order_is_decided_in_this_method": false}, "notes_on_the_results": {"notes": ["Electrons, whose edge lies at the zone-boundary point k = (0, 1, 0.5): 4.84 mₑ at 4° from [101], 75 at 10° from [10−1] and 110 along b, with a harmonic mean of 13.1. Their density-of-states mass, that of one band with both spins which would hold as many carriers as all their valleys do, is 10.1 mₑ. At the edge's own wavevector, the next band of its spin lies 2.53 eV higher. Among the states within 0.1 eV of the edge, that vertical distance falls to about 2.32 eV. The other spin's edge lies about 1.10 eV higher.", "The remaining notes are on the crystal's structure and ground state.", "The magnetic order is undecided, since the lowest states are too close to rank with confidence.", "The gap depends on the order: in r²SCAN+U and on the same k-points, another state, with opposed spins and no net moment, has a gap that is 0.13 eV wider."], "on_the_method": {"known_error": "We have no test on magnets or on bands as narrow as its electrons' and holes', whose masses depend strongly on the functional and the U, and whose real carriers often hop as small polarons."}}, "run_times": {"this_property": ["r²SCAN+U single point with band energies, 5 runs (9 atoms, 240 k-points, spin-polarised): from 13 s (bands at 1 k-point) to 52 s (bands at 320 k-points) on 16 vCPUs, summing to 2.7 min.", "BoltzTraP2, band interpolation and Boltzmann transport (9 atoms, 3 bands, 354 irreducible k-points): 3 s on 4 vCPUs (AMD EPYC).", "Together these used 43 vCPU-minutes."]}}